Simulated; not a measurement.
{"material": "amorphous Hf₄₀Zr₃₆Al₂₄ oxynitride with 8% N", "family": "amorphous high-κ oxides", "design": {"base": "Hf", "second": "Al", "second_percent": 24, "third": "Zr", "third_percent": 36, "fourth": null, "fourth_percent": 0, "nitrogen": 8}, "nominal_atomic_percent": {"Al": 8.55, "Hf": 14.25, "N": 5.15, "O": 59.23, "Zr": 12.82}, "method": "One cell of this glass, which learned potentials quenched from the melt and DFT then relaxed. One cell's values scatter about the glass's. Springs kept the hot anions from pairing. So fast a quench leaves more disorder than a real glass has, and the composition may really crystallise or unmix. VASP then calculated the cells in r²SCAN+rVV10 at one k-point, without spin. A cell counts as relaxed if no force is over 0.15 eV/Å. A learned potential proposes how the ions follow a strain or a field, and directions in which it slides are pinned. That can leave one cell's modulus a fifth too high. The moduli are Voigt's averages, an upper bound. Neighbours are counted within 1.32 times the cation's usual distance to its three nearest anions, and their means are over the cations. The mean bond length averages each kind of bond's median. The formation energy is from the elements' crystals and molecules, whose runs had their own cutoff and k-meshes, with no correction. The electrons' responses are plain r²SCAN's. The spectrum is of independent electrons on a finer mesh, with the empty bands raised by HSE06's shift. Tauc's line is fitted where α is 30,000 to 200,000 per cm, and no gap is given where it ends well below the cells' lowest transitions. The index is at 633 nm, from ε∞ in a finite field, with that spectrum's dispersion.", "check_against_measurements": {"summary": "Against measurements on dense films and bulk glasses of oxides and oxynitrides, this method's mean error, and its root-mean-square error in a change, were: density 1% low and 5% (45 cases); Young's modulus 18% low and 21% (29 cases); index 1% high and 3% (34 cases); dielectric constant κ 3% low and 37% (76 cases); Tauc gap 13% low and 23% (31 cases, and 1 with no value). Over amorphous materials of all sorts, they were 1% high and 2% for 50 bond lengths, and 1% high and 13% for 53 coordination numbers. No formation energy or thermal conductivity was compared.", "properties": {"density": {"bar": "met", "least_change_taken_as_resolved": "12%"}, "Young's modulus": {"bar": "missed, with an error in a change of 21% (23% among films), against a bar of 11% and 64% for predicting no change", "least_change_taken_as_resolved": "26%"}, "refractive index": {"bar": "missed, with an error in a change of 4.1% among films, against a bar of 3.5% and 19% for predicting no change", "least_change_taken_as_resolved": "7%"}, "dielectric constant κ": {"bar": "missed, with an error in a change of 37% (45% among films), against a bar of 15% and 90% for predicting no change", "least_change_taken_as_resolved": "57%"}, "Tauc gap": {"bar": "missed, with an error in a change of 23%, against a bar of 9% and 39% for predicting no change", "least_change_taken_as_resolved": "26%"}, "mean bond length": {"bar": "missed, with an error in a change of 2.7% among films, against a bar of 2% and 22% for predicting no change", "least_change_taken_as_resolved": "4%"}, "mean coordination number": {"bar": "missed, with an error in a change of 13% (15% among films), against a bar of 10% and 69% for predicting no change", "least_change_taken_as_resolved": "17%"}}}, "known_limit": "In the comparison with measurements, five of nine films with much La or Zr had a calculated κ of 1.6 to 1.8 times the measured one, though two of LaLuO₃ had a third too little. So a rise in κ that comes from adding either may not be real.", "atoms_in_the_cell": {"Al": 9, "Hf": 14, "N": 5, "O": 60, "Zr": 13}, "density_g_per_cm3": 6.576, "youngs_modulus_gpa": 140.24, "mean_coordination": 5.889, "mean_bond_length_angstrom": 2.056, "formation_energy_ev_per_atom": -3.402, "static_dielectric_constant": 18.138, "refractive_index": 2.094, "tauc_gap_ev": 3.808, "bulk_modulus_gpa": 125.149, "shear_modulus_gpa": 53.395, "electronic_dielectric_constant": 4.225, "hse06_gap_between_levels_at_gamma_ev": 3.852, "failures": [], "structure_from_the_learned_potential": {"cubic_cell_side_angstrom": 10.787, "positions_angstrom": {"Al": [[9.12, 7.455, 5.137], [1.825, 10.423, 7.806], [3.585, 2.33, 8.439], [8.436, 5.704, 7.967], [4.869, 5.46, 1.246], [2.525, 1.969, 0.514], [1.92, 9.514, 10.486], [7.79, 4.505, 10.76], [10.484, 8.512, 2.82]], "Hf": [[10.46, 6.665, 10.584], [7.885, 1.239, 9.139], [4.544, 2.51, 3.266], [2.446, 5.94, 9.03], [3.14, 4.696, 6.25], [4.959, 10.072, 9.035], [7.083, 8.652, 6.734], [4.848, 6.932, 3.899], [1.866, 4.453, 2.894], [6.775, 4.837, 5.581], [2.438, 7.083, 1.259], [4.515, 9.663, 5.352], [5.864, 1.647, 6.288], [10.045, 9.513, 7.911]], "N": [[6.319, 0.235, 10.324], [3.388, 5.94, 2.638], [5.201, 3.718, 1.766], [5.614, 7.178, 1.909], [8.973, 10.657, 10.674]], "O": [[7.371, 2.873, 10.272], [3.919, 2.137, 10.21], [1.175, 2.682, 10.367], [7.228, 9.33, 1.601], [4.134, 2.931, 6.791], [9.109, 7.479, 3.388], [1.593, 7.567, 10.034], [3.455, 7.811, 5.244], [1.848, 6.086, 7.122], [4.49, 9.153, 3.387], [1.183, 3.348, 6.401], [3.01, 9.865, 9.102], [2.792, 10.343, 6.275], [8.622, 4.225, 4.821], [3.263, 8.922, 0.806], [8.993, 1.414, 4.215], [4.294, 0.954, 4.825], [0.595, 5.208, 9.44], [2.096, 1.46, 7.905], [10.509, 6.596, 5.604], [1.154, 1.09, 4.322], [2.651, 2.786, 2.05], [7.264, 1.922, 2.172], [6.751, 5.923, 3.898], [6.777, 5.03, 7.703], [8.732, 7.418, 0.671], [2.647, 3.944, 8.505], [10.778, 3.848, 3.502], [6.283, 5.454, 10.695], [8.008, 6.623, 6.23], [0.977, 5.616, 1.342], [4.787, 5.403, 5.357], [6.352, 10.524, 5.91], [9.76, 8.049, 9.256], [9.83, 1.87, 1.577], [5.725, 8.397, 10.157], [0.069, 0.223, 6.756], [3.748, 6.067, 10.679], [7.995, 9.999, 8.25], [8.288, 4.729, 1.675], [5.204, 8.822, 7.504], [0.593, 8.175, 1.382], [6.082, 3.031, 4.773], [4.197, 5.974, 7.943], [0.605, 10.269, 9.304], [1.036, 8.703, 7.322], [9.843, 1.978, 9.046], [7.438, 7.422, 8.489], [6.074, 8.139, 5.122], [9.064, 9.04, 5.971], [4.839, 0.979, 7.976], [0.594, 8.809, 4.317], [9.756, 10.08, 2.854], [1.75, 5.449, 4.753], [7.425, 2.015, 7.392], [1.763, 0.344, 0.596], [3.057, 3.319, 4.476], [9.758, 4.545, 7.382], [4.77, 0.869, 1.971], [8.871, 5.402, 9.718]], "Zr": [[7.572, 6.673, 2.186], [10.598, 4.602, 5.47], [7.857, 8.918, 10.258], [0.519, 3.385, 8.474], [8.866, 3.084, 3.054], [5.719, 2.078, 0.578], [10.705, 1.069, 10.72], [8.343, 0.271, 1.826], [1.549, 7.615, 5.717], [2.427, 1.597, 5.701], [5.704, 6.496, 9.057], [5.159, 9.318, 1.54], [10.353, 0.073, 4.757]]}}, "structure_relaxed_by_dft": {"cubic_cell_side_angstrom": 10.777, "positions_angstrom": {"Al": [[9.103, 7.446, 5.116], [1.803, 10.412, 7.795], [3.574, 2.319, 8.433], [8.433, 5.722, 7.967], [4.862, 5.45, 1.245], [2.51, 1.967, 0.523], [1.885, 9.493, 10.494], [7.777, 4.495, 10.75], [10.489, 8.497, 2.793]], "Hf": [[10.456, 6.661, 10.577], [7.872, 1.228, 9.133], [4.552, 2.505, 3.282], [2.437, 5.926, 9.018], [3.147, 4.692, 6.251], [4.914, 10.048, 9.03], [7.082, 8.657, 6.728], [4.861, 6.928, 3.898], [1.87, 4.454, 2.899], [6.776, 4.84, 5.586], [2.458, 7.082, 1.247], [4.509, 9.655, 5.351], [5.852, 1.649, 6.291], [10.044, 9.482, 7.889]], "N": [[6.296, 0.217, 10.315], [3.4, 5.918, 2.62], [5.215, 3.709, 1.765], [5.614, 7.174, 1.898], [8.946, 10.656, 10.695]], "O": [[7.344, 2.869, 10.258], [3.902, 2.12, 10.201], [1.168, 2.676, 10.363], [7.223, 9.338, 1.637], [4.137, 2.931, 6.792], [9.112, 7.483, 3.372], [1.603, 7.56, 10.014], [3.461, 7.799, 5.236], [1.823, 6.064, 7.114], [4.499, 9.146, 3.39], [1.183, 3.334, 6.393], [2.97, 9.85, 9.1], [2.797, 10.337, 6.279], [8.613, 4.193, 4.843], [3.271, 8.925, 0.799], [8.967, 1.361, 4.15], [4.296, 0.951, 4.82], [0.597, 5.192, 9.462], [2.09, 1.453, 7.902], [10.498, 6.594, 5.569], [1.159, 1.068, 4.299], [2.662, 2.789, 2.052], [7.238, 1.938, 2.19], [6.772, 5.932, 3.903], [6.767, 5.038, 7.71], [8.734, 7.433, 0.67], [2.643, 3.932, 8.496], [10.762, 3.862, 3.503], [6.278, 5.45, 10.696], [8.006, 6.621, 6.226], [0.972, 5.645, 1.372], [4.797, 5.404, 5.356], [6.355, 10.519, 5.902], [9.757, 8.028, 9.231], [9.804, 1.893, 1.572], [5.714, 8.393, 10.13], [0.109, 0.207, 6.742], [3.742, 6.047, 10.664], [8.014, 10.004, 8.238], [8.299, 4.722, 1.664], [5.192, 8.834, 7.477], [0.609, 8.207, 1.337], [6.072, 3.036, 4.777], [4.182, 5.964, 7.927], [0.575, 10.249, 9.301], [1.048, 8.68, 7.313], [9.82, 1.973, 9.034], [7.428, 7.43, 8.476], [6.081, 8.137, 5.112], [9.061, 9.036, 5.943], [4.827, 0.967, 7.967], [0.614, 8.787, 4.293], [9.785, 10.068, 2.836], [1.764, 5.44, 4.752], [7.409, 2.031, 7.39], [1.749, 0.341, 0.601], [3.061, 3.315, 4.475], [9.76, 4.572, 7.386], [4.777, 0.847, 1.979], [8.851, 5.408, 9.718]], "Zr": [[7.565, 6.668, 2.174], [10.597, 4.599, 5.474], [7.845, 8.92, 10.256], [0.513, 3.377, 8.478], [8.848, 3.103, 3.047], [5.709, 2.074, 0.575], [10.675, 1.06, 10.716], [8.335, 0.287, 1.887], [1.551, 7.596, 5.709], [2.407, 1.589, 5.692], [5.695, 6.474, 9.049], [5.155, 9.362, 1.544], [10.346, 0.044, 4.738]]}}, "run_times": ["melt and quench on the learned potential PET-MAD-S 1.6 (with VASP's single points, to correct its pressure), 6 runs (101 to 104 atoms): 4,802 to 6,524 s each on 4 vCPUs (Intel Xeon).", "r²SCAN+rVV10 relaxation in VASP, 6 runs (101 to 104 atoms): 328 to 725 s each on 16 vCPUs (AMD EPYC, Intel Xeon).", "r²SCAN response to a field in VASP, 4 runs (101 atoms): 1,396 to 2,074 s each on 16 vCPUs (AMD EPYC, Intel Xeon).", "r²SCAN+rVV10 force constants in VASP, 4 runs (101 atoms): 664 to 1,002 s each on 16 vCPUs (AMD EPYC, Intel Xeon).", "r²SCAN+rVV10 elastic constants in VASP, 6 runs (101 to 104 atoms): 1,076 to 1,595 s each on 16 vCPUs (AMD EPYC, Intel Xeon).", "HSE06 levels in VASP, 4 runs (101 atoms): 235 to 324 s each on 16 vCPUs (AMD EPYC).", "r²SCAN optical spectrum in VASP, 4 runs (101 atoms): 491 to 1,123 s each on 16 vCPUs (AMD EPYC, Intel Xeon)."]}